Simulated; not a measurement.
{"material": "CuPd(110) on Y₂O₃(110) (bixbyite structure)", "family": "metal films on oxides and halides", "design": {"metal": "CuPd(110)", "substrate": "Y2O3(110)"}, "interface": "CuPd(110) on Y₂O₃(110) (bixbyite structure)", "metal_structure": "caesium chloride", "model": "A clean film on a clean face, at 0 K. It is strained to a common cell with at least six of its atoms to a layer, and never to a smaller one or a multiple of that, even where the two lattices match, so it usually meets the face at many different sites. The work of adhesion is the work to part them, or twice the metal's surface energy if that is less. The contact angle follows from it by the Young–Dupré equation.", "method": "r²SCAN+rVV10 with PAW at 450 eV, in the DFT code. The learned potential PET-MAD searched for the face's reconstruction and the film's placing, and DFT relaxed the lowest that it found, with the ceramic's lower half held and the film's outer layers rigid. There is no dipole correction. Each material's crystal and surface energy, and an insulator's band edges, were calculated once beforehand, and aren't among this design's timed runs.", "check_against_measurements": {"summary": "The work of adhesion was compared with published wetting, mostly read at second hand (Harding 1970, Ogino 1973, Li 1992, Gladkikh 2015, and others). Nearly all is of liquid drops, whose works were divided by 0.78, the median ratio of the liquids' measured tensions to the calculated surface energies. On 46 pairs, changes were 0.73 J/m² off, against 0.84 for predicting none, but changes of substrate alone were no better than predicting none, and Fe, Co and Ni on silica came out about 1 J/m² too low. So the least change is supported only for a change of metal. A single contact angle, fitted to all pairs, does better, at 0.60. Pairs that reacted in the laboratory were left out, though some are allowed here, such as Ti on MgO. The angle was not scored, and the height and the barrier are unchecked. Three pairs that were found later, on Y₂O₃ and BaTiO₃, were missed by 0.4 to 0.6 J/m², and leave those figures nearly as they are. Only 16 of the listed crystals were compared, so the rest are unchecked, as are films of Sb, Bi and compounds.", "properties": {"work of adhesion": {"bar": "missed, with an error in a change of 0.73 J/m² where at most 0.45 was allowed, and 73% of signs right where 80% were needed", "least_change_taken_as_resolved": "0.8 J/m²"}}, "failed": {"a work of adhesion's change between two substrates": "an error in a change of 0.68 J/m², against a bar of 0.45 and 0.60 for predicting no change"}}, "known_limit": "The work to part is the strained film's, while the metal's surface energy is the unstrained one. The contact angle, the cap on the work of adhesion and any interface energy therefore mix the two, and may be biased where the strain changes the film's area by over 5%, as it does in this cell. The size of that bias wasn't calculated.", "warnings": ["The film is perfectly ordered, and none of its elements is let gather at a face. Its contact angle is only formal."], "work_of_adhesion_J_per_m2": 1.3, "work_to_part_J_per_m2": 1.3, "work_to_part_before_sides_relax_J_per_m2": 1.63, "work_to_part_by_PET_MAD_J_per_m2": 0.95, "given_back_as_sides_relax_J_per_m2": {"film": 0.24, "ceramic": 0.1}, "contact_angle_degrees": 109, "metal_surface_energy_J_per_m2": 1.95, "ceramic_surface_energy_mean_of_both_faces_J_per_m2": 1.51, "first_layer_above_highest_ceramic_atom_angstrom": 2.12, "first_layer_to_nearest_ceramic_atom": {"Cu–O": {"least_angstrom": 1.98, "mean_angstrom": 2.63, "film_atoms": 6, "film_atoms_near_the_least": 3, "near_means_within_angstrom": 0.35}, "Cu–Y": {"least_angstrom": 2.9, "mean_angstrom": 3.16, "film_atoms": 6, "film_atoms_near_the_least": 4, "near_means_within_angstrom": 0.35}, "Pd–O": {"least_angstrom": 2.31, "mean_angstrom": 2.81, "film_atoms": 6, "film_atoms_near_the_least": 3, "near_means_within_angstrom": 0.35}, "Pd–Y": {"least_angstrom": 2.61, "mean_angstrom": 2.96, "film_atoms": 6, "film_atoms_near_the_least": 2, "near_means_within_angstrom": 0.35}}, "in_the_top_angstrom_of_a_cell_of_the_bare_face": "6 O and 4 Y", "area_angstrom2": 79.2, "film_principal_strains": [0.0301, 0.0301], "angle_as_laid_between_film_shortest_in_plane_bond_and_face_shortest_repeat_degrees": 15.8, "k_mesh": [3, 3, 1], "electron_barrier_with_HSE06_edges_eV": 2.83, "ceramic_HSE06_gap_on_its_mesh_eV": 5.69, "barrier_range_over_the_middle_atoms_eV": 0.32, "barrier_definition": "The bulk's HSE06 conduction edge, lined up on the electrostatic potential at the slab's middle atoms, less the slab's r²SCAN+rVV10 Fermi level. The range is the span of those atoms' line-ups. That span is between single sites of a thin, relaxed slab, and isn't the mean's error. In 173 test designs the innermost atoms alone moved the mean by at most about 0.25 eV.", "bulk_HSE06_and_r2SCAN_edges_seconds_on_16_CPUs": 275, "crystals": ["CuPd is indexed in Pm-3m, with a = 2.966 Å, as DFT relaxed it. It started from the Crystallography Open Database's entry 9008813, which PET-MAD relaxed first."], "structure_relaxed_by_PET_MAD": {"cell_angstrom": [[-3.055, 8.641, 0.0], [-9.165, 0.0, 0.0], [0.0, 0.0, 32.936]], "elements": ["O", "Y", "O", "O", "Y", "Y", "O", "O", "Y", "O", "Y", "O", "O", "O", "Y", "Y", "O", "O", "O", "Y", "O", "Y", "O", "O", "Y", "Y", "O", "O", "Y", "O", "Y", "O", "O", "O", "Y", "Y", "O", "O", "O", "Y", "O", "Y", "O", "O", "Y", "Y", "O", "O", "Y", "O", "Y", "O", "O", "O", "Y", "Y", "O", "O", "O", "Y", "O", "Y", "O", "O", "Y", "Y", "O", "O", "Y", "O", "Y", "O", "O", "O", "Y", "Y", "O", "O", "O", "Y", "Pd", "Pd", "Pd", "Pd", "Pd", "Pd", "Cu", "Cu", "Cu", "Cu", "Cu", "Cu", "Pd", "Pd", "Pd", "Pd", "Pd", "Pd", "Cu", "Cu", "Cu", "Cu", "Cu", "Cu", "Pd", "Pd", "Pd", "Pd", "Pd", "Pd", "Cu", "Cu", "Cu", "Cu", "Cu", "Cu", "Pd", "Pd", "Pd", "Pd", "Pd", "Pd", "Cu", "Cu", "Cu", "Cu", "Cu", "Cu"], "positions_angstrom": [[-3.92, 4.39, 5.5], [-7.374, 8.434, 5.7], [-6.876, 6.312, 5.565], [-9.703, 2.736, 5.732], [-4.6, 6.423, 5.876], [-7.662, 2.129, 5.909], [-5.504, 1.663, 5.784], [-2.401, 6.682, 6.081], [-1.822, 4.477, 6.059], [-5.33, 8.624, 6.123], [-4.784, 3.307, 7.224], [-8.303, 0.817, 7.447], [-8.297, 7.821, 7.514], [-7.094, 3.423, 7.501], [-7.466, 5.655, 7.609], [-1.335, 1.385, 7.526], [-9.658, 5.267, 7.75], [-5.146, 5.54, 7.792], [-2.595, 3.245, 7.749], [-10.524, 7.386, 7.859], [-2.322, 0.101, 9.156], [-7.428, 2.013, 9.287], [-5.114, 2.201, 9.238], [-2.597, 6.333, 9.424], [-4.58, 0.002, 9.524], [-1.542, 4.313, 9.504], [-9.64, 2.306, 9.548], [-7.107, 6.431, 9.734], [-4.792, 6.62, 9.734], [-9.907, 8.563, 9.817], [-1.72, 1.218, 11.097], [-9.642, 5.394, 11.198], [-7.105, 3.055, 11.22], [-2.582, 3.374, 11.29], [-10.891, 7.281, 11.364], [-4.781, 2.96, 11.364], [-5.115, 5.175, 11.445], [-3.914, 0.801, 11.519], [-3.914, 7.835, 11.528], [-7.44, 5.26, 11.606], [-6.96, 0.011, 12.935], [-10.499, 4.183, 13.002], [-0.718, 1.928, 13.005], [-6.848, 6.797, 13.174], [-7.633, 2.167, 13.267], [-4.588, 6.482, 13.234], [-2.332, 6.164, 13.322], [-5.372, 2.394, 13.479], [-4.766, 0.14, 13.509], [-8.315, 4.319, 13.588], [-10.887, 7.711, 14.865], [-5.276, 5.127, 14.955], [-2.196, 3.526, 14.976], [-4.056, 7.796, 15.026], [-1.324, 1.367, 15.102], [-7.464, 5.687, 15.142], [-3.528, 0.944, 15.24], [-8.155, 1.286, 15.317], [-8.688, 7.58, 15.312], [-4.384, 3.101, 15.332], [-8.454, 4.429, 16.768], [-4.415, 6.35, 16.736], [-11.236, 6.493, 16.701], [-5.625, 2.051, 16.933], [-1.538, 4.312, 17.034], [-7.661, 8.642, 17.086], [-6.602, 6.634, 17.104], [-1.011, 2.105, 17.229], [-7.83, 2.297, 17.344], [-3.783, 4.262, 17.302], [-7.879, 5.56, 18.656], [-3.611, 1.172, 18.837], [-4.039, 7.367, 18.659], [-8.762, 7.656, 18.711], [-4.759, 3.04, 18.76], [-10.935, 7.281, 18.756], [-8.274, 0.843, 18.965], [-10.122, 5.172, 19.062], [-6.858, 3.582, 19.01], [-1.407, 0.804, 18.947], [-10.659, 14.004, 21.446], [-8.773, 7.911, 20.977], [-12.717, 6.946, 21.13], [-9.605, 11.422, 21.102], [-13.72, 9.683, 21.565], [-14.94, 12.254, 21.174], [-6.118, 7.484, 21.288], [-7.097, 9.885, 20.903], [-11.125, 9.321, 20.952], [-8.055, 13.49, 21.267], [-12.251, 11.827, 21.322], [-10.254, 5.574, 20.996], [-5.638, 6.064, 23.356], [-6.607, 9.033, 23.289], [-10.692, 7.495, 23.042], [-7.629, 11.743, 23.174], [-11.64, 10.312, 23.283], [-12.698, 13.381, 23.306], [-8.154, 6.954, 23.28], [-9.144, 9.618, 22.997], [-13.207, 8.112, 23.355], [-10.167, 12.465, 23.343], [-14.181, 11.257, 23.375], [-15.284, 13.988, 23.143], [-10.69, 13.998, 25.339], [-8.653, 8.238, 25.339], [-12.726, 6.797, 25.339], [-9.671, 11.118, 25.339], [-13.745, 9.678, 25.339], [-14.763, 12.558, 25.339], [-6.107, 7.517, 25.339], [-7.125, 10.398, 25.339], [-11.199, 8.958, 25.339], [-8.144, 13.278, 25.339], [-12.217, 11.838, 25.339], [-10.18, 6.077, 25.339], [-5.598, 6.077, 27.436], [-6.616, 8.958, 27.436], [-10.69, 7.518, 27.436], [-7.635, 11.838, 27.436], [-11.708, 10.398, 27.436], [-12.726, 13.278, 27.436], [-8.144, 6.797, 27.436], [-9.162, 9.678, 27.436], [-13.236, 8.238, 27.436], [-10.18, 12.558, 27.436], [-14.254, 11.118, 27.436], [-15.272, 13.998, 27.436]]}, "structure_relaxed_by_DFT": {"cell_angstrom": [[-3.055, 8.641, 0.0], [-9.165, 0.0, 0.0], [0.0, 0.0, 32.936]], "elements": ["O", "Y", "O", "O", "Y", "Y", "O", "O", "Y", "O", "Y", "O", "O", "O", "Y", "Y", "O", "O", "O", "Y", "O", "Y", "O", "O", "Y", "Y", "O", "O", "Y", "O", "Y", "O", "O", "O", "Y", "Y", "O", "O", "O", "Y", "O", "Y", "O", "O", "Y", "Y", "O", "O", "Y", "O", "Y", "O", "O", "O", "Y", "Y", "O", "O", "O", "Y", "O", "Y", "O", "O", "Y", "Y", "O", "O", "Y", "O", "Y", "O", "O", "O", "Y", "Y", "O", "O", "O", "Y", "Pd", "Pd", "Pd", "Pd", "Pd", "Pd", "Cu", "Cu", "Cu", "Cu", "Cu", "Cu", "Pd", "Pd", "Pd", "Pd", "Pd", "Pd", "Cu", "Cu", "Cu", "Cu", "Cu", "Cu", "Pd", "Pd", "Pd", "Pd", "Pd", "Pd", "Cu", "Cu", "Cu", "Cu", "Cu", "Cu", "Pd", "Pd", "Pd", "Pd", "Pd", "Pd", "Cu", "Cu", "Cu", "Cu", "Cu", "Cu"], "positions_angstrom": [[-3.92, 4.39, 5.5], [-7.374, 8.434, 5.7], [-6.876, 6.312, 5.565], [-9.703, 2.736, 5.732], [-4.6, 6.423, 5.876], [-7.662, 2.129, 5.909], [-5.504, 1.663, 5.784], [-2.401, 6.682, 6.081], [-1.822, 4.477, 6.059], [-5.33, 8.624, 6.123], [-4.784, 3.307, 7.224], [-8.303, 0.817, 7.447], [-8.297, 7.821, 7.514], [-7.094, 3.423, 7.501], [-7.466, 5.655, 7.609], [-1.335, 1.385, 7.526], [-9.658, 5.267, 7.75], [-5.146, 5.54, 7.792], [-2.595, 3.245, 7.749], [-10.524, 7.386, 7.859], [-2.322, 0.101, 9.156], [-7.428, 2.013, 9.287], [-5.114, 2.201, 9.238], [-2.597, 6.333, 9.424], [-4.58, 0.002, 9.524], [-1.542, 4.313, 9.504], [-9.64, 2.306, 9.548], [-7.107, 6.431, 9.734], [-4.792, 6.62, 9.734], [-9.907, 8.563, 9.817], [-1.72, 1.218, 11.097], [-9.642, 5.394, 11.198], [-7.105, 3.055, 11.22], [-2.582, 3.374, 11.29], [-10.891, 7.281, 11.364], [-4.781, 2.96, 11.364], [-5.115, 5.175, 11.445], [-3.914, 0.801, 11.519], [-3.914, 7.835, 11.528], [-7.44, 5.26, 11.606], [-6.966, 0.017, 12.928], [-10.5, 4.185, 12.994], [-0.719, 1.931, 13.001], [-6.85, 6.803, 13.167], [-7.636, 2.172, 13.264], [-4.589, 6.485, 13.228], [-2.333, 6.165, 13.318], [-5.376, 2.395, 13.476], [-4.773, 0.146, 13.506], [-8.316, 4.323, 13.579], [-10.894, 7.722, 14.855], [-5.279, 5.128, 14.943], [-2.201, 3.529, 14.964], [-4.061, 7.804, 15.014], [-1.325, 1.374, 15.096], [-7.466, 5.701, 15.126], [-3.53, 0.953, 15.229], [-8.163, 1.29, 15.311], [-8.697, 7.59, 15.298], [-4.386, 3.102, 15.329], [-8.467, 4.443, 16.737], [-4.422, 6.352, 16.713], [-11.246, 6.498, 16.682], [-5.631, 2.059, 16.923], [-1.545, 4.32, 17.01], [-7.668, 8.652, 17.073], [-6.606, 6.643, 17.078], [-1.015, 2.119, 17.218], [-7.838, 2.311, 17.338], [-3.789, 4.265, 17.291], [-7.892, 5.574, 18.613], [-3.618, 1.187, 18.812], [-4.053, 7.384, 18.619], [-8.79, 7.655, 18.662], [-4.771, 3.053, 18.75], [-10.949, 7.277, 18.731], [-8.28, 0.84, 18.948], [-10.125, 5.171, 19.029], [-6.867, 3.606, 18.957], [-1.413, 0.812, 18.923], [-10.627, 13.987, 21.392], [-8.751, 7.925, 20.953], [-12.733, 6.897, 21.1], [-9.617, 11.366, 21.093], [-13.712, 9.686, 21.523], [-14.919, 12.266, 21.139], [-6.118, 7.484, 21.238], [-7.068, 9.911, 20.906], [-11.161, 9.286, 20.949], [-8.063, 13.436, 21.274], [-12.238, 11.826, 21.274], [-10.212, 5.566, 20.967], [-5.596, 6.084, 23.302], [-6.603, 8.991, 23.25], [-10.678, 7.477, 23.02], [-7.613, 11.72, 23.142], [-11.612, 10.338, 23.242], [-12.693, 13.352, 23.261], [-8.139, 6.913, 23.229], [-9.132, 9.597, 22.99], [-13.167, 8.125, 23.297], [-10.126, 12.488, 23.301], [-14.17, 11.24, 23.325], [-15.277, 13.974, 23.116], [-10.689, 13.984, 25.269], [-8.652, 8.224, 25.269], [-12.726, 6.784, 25.269], [-9.671, 11.104, 25.269], [-13.744, 9.664, 25.269], [-14.763, 12.544, 25.269], [-6.107, 7.504, 25.269], [-7.125, 10.384, 25.269], [-11.198, 8.944, 25.269], [-8.143, 13.264, 25.269], [-12.217, 11.824, 25.269], [-10.18, 6.063, 25.269], [-5.597, 6.063, 27.366], [-6.616, 8.944, 27.366], [-10.689, 7.504, 27.366], [-7.634, 11.824, 27.366], [-11.708, 10.384, 27.366], [-12.726, 13.264, 27.366], [-8.143, 6.784, 27.367], [-9.162, 9.664, 27.367], [-13.235, 8.224, 27.367], [-10.18, 12.544, 27.367], [-14.253, 11.104, 27.367], [-15.272, 13.984, 27.367]]}, "run_times": ["search of a film's placings with PET-MAD (128 atoms): 69 s on 16 vCPUs (Intel Xeon).", "r²SCAN+rVV10 relaxation of a slab, 5 runs (48 to 128 atoms): 101 to 405 s each on 16 vCPUs (AMD EPYC, Intel Xeon).", "r²SCAN+rVV10 levels of a slab (128 atoms): 175 s on 16 vCPUs (Intel Xeon)."]}